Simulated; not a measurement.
{"material": "amorphous SiO₂/largely crystalline HfO₂ with an oxide layer of 75% Gd and 25% Sr", "family": "dipole layers between amorphous silica and largely crystalline hafnia", "design": {"dopant": "Sr", "codopant": "Gd", "share": 75}, "added_cations_1e14_per_cm2": {"Gd": 5.44, "Sr": 1.81}, "method": "Learned potentials made this structure. NEP89 quenched the two films, and PET-MAD relaxed them, and then, with every mass set to 25 u, melted the middle of the stack at 5000 K, held it at 3200 K for 4.5 ps, cooled it to 1400 K in 9 ps and then to 100 K, and relaxed it. r²SCAN in VASP at 420 eV (PAW, Γ point, dipole correction) then relaxed it for up to 12 steps, towards 0.12 eV/Å. Atoms tagged 0 stayed where the potentials put them, and those tagged 2 moved as one body. A threshold shift is the vacuum step of a blank, which is the same stack with a layer of HfO₂, less this stack's. The learned potential is poor for open 4f shells, so it melted Y in place of Gd, and only the DFT relaxation tells the two apart. There Gd is trivalent, with its 4f electrons held in the core, so their levels are left out of the gap. Our DFT code has no PAW file of Eu, Gd or Yb with 4f in the core, so VASP calculated these cells. The undoped ones are our DFT code's.", "check_against_measurements": "This method missed its check: for six elements, differences between mean shifts were 0.32 V off, where 0.25 was allowed and predicting no change gives 0.44. That supports a large change's direction, and not its size. The other quantities are unchecked. Measured with Gd alone, in other stacks: about −0.35 V from a cap of unknown dose, though +0.11 V without the gate's silicon overlayer (Caraveo-Frescas et al., Applied Physics Letters, 2012). Measured with Sr alone, in other stacks: the most negative of five caps of unknown dose (Kirsch et al., Applied Physics Letters, 2008), whose shifts were 0.25 to 0.6 V in size (Sivasubramani et al., VLSI Symposium 2007).", "limits": "There is no silicon channel, gate metal or fixed charge, and the layer was put at the interface by hand. The potentials have no explicit long-range electrostatics. PET-MAD's energies favour large dipoles more than r²SCAN's do, so it probably exaggerates differences between layers. The slab's free faces can set its gap. The melt's height is fixed by an assumed volume for each oxide, which the added thickness mostly repeats.", "note": "This is one small glass. Its step scatters from glass to glass by 0.6 to 1.2 V, depending on the layer, so only the mean of many is a prediction. A state's shares are of its weight inside VASP's PAW spheres, and another division would give other shares.", "zero_of_the_shifts": "The blank only adds HfO₂ to HfO₂, which should shift nothing, yet its vacuum step lies 0.26 ± 0.05 V from that of the stack with no layer, for an unknown cause. So the zero of these shifts is unsure by about that much, and those from the blank were mostly more negative than the measured ones.", "threshold_shift_of_all_cells_V": {"mean": -0.618, "standard_error": 0.074, "cells": 128, "mean_from_the_stack_with_no_layer": -0.353}, "r2SCAN": {"vacuum_step_hafnia_less_silica_eV": -1.23, "slab_gap_eV": 4.257, "highest_filled_state_shares": {"Si": 0.0, "O": 0.9, "Hf": 0.02, "Gd": 0.08, "Sr": 0.0}, "lowest_empty_state_shares": {"Si": 0.0, "O": 0.15, "Hf": 0.84, "Gd": 0.01, "Sr": 0.0}, "threshold_shift_V": -0.611, "largest_force_left_eV_per_angstrom": 0.143, "dopants": {"Gd": {"effective_coordination_number": 5.31, "oxygen_bond_angstrom": 2.284, "share_of_its_oxygens_on_Si": 0.4, "share_of_its_oxygens_on_Hf": 0.64}, "Sr": {"effective_coordination_number": 5.47, "oxygen_bond_angstrom": 2.621, "share_of_its_oxygens_on_Si": 0.5, "share_of_its_oxygens_on_Hf": 0.58}}, "Si_O_Si_bridges": 43, "oxygens_on_one_Si": 10, "O_O_bonds": 0}, "structure_from_the_learned_potentials": {"cell_angstrom": [10.5, 10.5, 29.0], "elements": "Si O O O O Si Si O O O Si O Si O O Si Si O Si Si O O O O O O O Si O O Si O O O O O O O Si O Si Si O O Si O Si O O O O Si O O O O Si O O O Si O O Si O O Si O O Si Si Si O O O O Hf O O Hf Hf O O O O O Hf O O O O O Hf O O O Hf O O O O O O Hf O O Hf Hf Hf O O O O O Hf O O Hf Hf Hf O O Hf O O Hf O O O O Hf Hf O O Hf O Hf O Hf Hf O Hf Hf O Gd O O Gd O O O O Gd Gd O Gd O Gd O O O Sr Sr", "tags": "1111101001001000110101010100110100111100100110101001001000011110010110111121112112111211121211222122111121221212211111122222212121221122221222221111111111111111111", "positions_angstrom": [[8.606, 7.317, 12.449], [5.232, 8.918, 13.946], [2.733, 8.504, 10.158], [8.728, 9.022, 12.246], [5.112, 6.44, 14.867], [1.683, 9.349, 5.828], [9.076, 7.042, 9.461], [3.358, 4.165, 8.424], [4.925, 0.256, 5.586], [9.134, 0.486, 10.308], [9.61, 0.079, 6.013], [5.833, 0.377, 8.053], [3.999, 2.592, 11.174], [0.012, 7.313, 8.705], [5.95, 8.423, 5.257], [5.747, 9.278, 8.323], [8.306, 1.858, 9.947], [2.493, 2.983, 11.681], [7.364, 8.308, 6.101], [6.262, 0.933, 12.003], [2.105, 6.207, 7.672], [9.254, 6.925, 13.816], [8.967, 1.576, 5.835], [0.268, 8.887, 10.961], [4.511, 8.769, 7.377], [5.382, 8.653, 9.738], [7.072, 8.589, 7.684], [4.584, 9.181, 5.783], [9.071, 3.006, 10.809], [4.714, 1.432, 12.113], [1.116, 0.447, 8.134], [4.894, 3.919, 11.266], [8.209, 4.13, 6.525], [3.106, 8.949, 5.105], [8.147, 9.272, 15.672], [2.73, 5.279, 12.961], [6.851, 1.585, 10.618], [6.222, 9.805, 11.799], [8.014, 2.541, 6.757], [8.266, 6.064, 8.425], [9.284, 9.462, 10.735], [0.682, 6.831, 7.3], [0.907, 7.991, 6.222], [2.237, 10.038, 12.258], [5.789, 8.444, 12.507], [1.533, 2.036, 8.118], [9.575, 3.21, 12.366], [8.243, 2.182, 8.329], [1.783, 5.201, 10.332], [2.145, 10.183, 7.14], [6.48, 2.259, 6.349], [1.73, 9.575, 10.838], [10.131, 0.107, 7.57], [10.202, 5.732, 6.644], [7.191, 1.201, 13.302], [7.892, 6.78, 5.932], [8.597, 5.654, 6.875], [3.987, 2.076, 7.158], [8.492, 9.428, 5.693], [9.04, 6.549, 11.04], [1.852, 4.469, 11.838], [3.971, 6.369, 9.496], [8.408, 3.813, 13.343], [5.31, 1.259, 6.79], [0.48, 10.253, 5.134], [3.733, 1.949, 9.704], [3.064, 2.584, 8.357], [1.416, 0.139, 9.668], [4.592, 7.53, 11.82], [2.675, 5.5, 8.992], [4.129, 7.759, 10.249], [4.803, 7.978, 15.233], [0.532, 10.478, 15.344], [5.521, 10.421, 18.291], [1.92, 9.401, 22.081], [6.222, 1.558, 16.026], [6.921, 10.358, 16.822], [8.858, 1.706, 15.478], [8.918, 9.401, 22.079], [4.241, 2.288, 15.5], [1.805, 7.14, 19.522], [3.67, 9.075, 23.894], [5.432, 5.216, 18.356], [3.609, 0.163, 20.26], [0.113, 0.632, 20.013], [1.915, 1.428, 21.879], [0.165, 4.523, 18.252], [8.903, 5.817, 18.074], [3.645, 5.456, 20.277], [5.419, 4.149, 22.08], [5.402, 3.446, 14.264], [8.92, 4.153, 22.083], [5.442, 6.732, 19.765], [3.828, 7.845, 19.341], [3.668, 1.382, 23.834], [0.168, 6.634, 23.844], [3.67, 0.014, 22.363], [5.646, 8.534, 16.513], [7.169, 6.633, 23.839], [1.92, 4.152, 22.078], [1.71, 8.29, 17.868], [7.196, 0.264, 20.362], [10.366, 8.199, 19.528], [5.42, 1.162, 19.796], [0.172, 3.823, 23.893], [7.268, 5.366, 20.237], [5.419, 7.928, 23.47], [0.168, 0.016, 22.364], [7.364, 2.88, 14.831], [7.168, 3.823, 23.895], [6.819, 2.512, 19.137], [0.168, 9.076, 23.893], [8.917, 1.429, 21.883], [1.582, 3.274, 19.009], [3.498, 4.279, 18.605], [7.422, 4.24, 16.358], [9.211, 3.219, 18.815], [8.707, 1.414, 19.671], [7.345, 4.291, 18.364], [8.918, 7.929, 23.47], [8.92, 6.68, 21.885], [3.67, 6.632, 23.842], [5.418, 2.677, 23.469], [5.416, 1.428, 21.883], [0.168, 1.382, 23.836], [2.058, 1.446, 19.71], [7.167, 9.074, 23.894], [7.088, 7.799, 19.335], [5.417, 6.676, 21.886], [10.14, 1.85, 13.081], [8.919, 2.677, 23.469], [1.918, 7.93, 23.473], [0.328, 4.276, 12.376], [3.956, 2.534, 19.42], [0.169, 5.268, 22.37], [5.42, 9.399, 22.077], [3.67, 5.266, 22.368], [7.17, 1.382, 23.84], [8.84, 6.95, 19.797], [7.17, 5.265, 22.368], [1.918, 6.68, 21.888], [1.919, 2.678, 23.465], [7.17, 0.016, 22.366], [3.669, 3.824, 23.893], [2.503, 10.246, 14.376], [3.21, 8.215, 15.487], [1.934, 0.492, 18.003], [0.157, 9.784, 17.776], [8.489, 8.547, 9.676], [3.918, 0.339, 15.931], [8.554, 0.235, 18.048], [0.456, 4.225, 16.311], [0.464, 2.362, 15.135], [9.09, 10.471, 14.12], [3.578, 3.739, 16.663], [3.624, 9.422, 17.643], [1.992, 5.69, 18.109], [4.953, 5.197, 12.935], [2.531, 2.023, 14.511], [6.925, 7.246, 12.593], [0.189, 5.648, 20.116], [7.828, 6.727, 15.73], [2.295, 5.79, 15.508]]}, "structure_after_r2SCAN": {"cell_angstrom": [10.5, 10.5, 29.0], "elements": "Si O O O O Si Si O O O Si O Si O O Si Si O Si Si O O O O O O O Si O O Si O O O O O O O Si O Si Si O O Si O Si O O O O Si O O O O Si O O O Si O O Si O O Si O O Si Si Si O O O O Hf O O Hf Hf O O O O O Hf O O O O O Hf O O O Hf O O O O O O Hf O O Hf Hf Hf O O O O O Hf O O Hf Hf Hf O O Hf O O Hf O O O O Hf Hf O O Hf O Hf O Hf Hf O Hf Hf O Gd O O Gd O O O O Gd Gd O Gd O Gd O O O Sr Sr", "tags": "1111101001001000110101010100110100111100100110101001001000011110010110111121112112111211121211222122111121221212211111122222212121221122221222221111111111111111111", "positions_angstrom": [[8.51, 7.45, 12.428], [5.078, 9.108, 13.923], [2.646, 8.442, 10.012], [8.623, 9.128, 12.175], [4.836, 6.658, 14.78], [1.683, 9.349, 5.828], [9.052, 7.093, 9.435], [3.358, 4.165, 8.424], [4.925, 0.256, 5.586], [9.095, 0.587, 10.356], [9.61, 0.079, 6.013], [5.833, 0.377, 8.053], [3.84, 2.668, 11.155], [0.012, 7.313, 8.705], [5.95, 8.423, 5.257], [5.747, 9.278, 8.323], [8.237, 1.929, 9.944], [2.309, 3.048, 11.598], [7.364, 8.308, 6.101], [6.123, 1.069, 11.951], [2.105, 6.207, 7.672], [9.208, 7.097, 13.788], [8.967, 1.576, 5.835], [0.246, 8.956, 11.051], [4.511, 8.769, 7.377], [5.363, 8.653, 9.731], [7.072, 8.589, 7.684], [4.584, 9.181, 5.783], [8.941, 3.135, 10.766], [4.581, 1.554, 12.119], [1.116, 0.447, 8.134], [4.688, 4.019, 11.195], [8.209, 4.13, 6.525], [3.106, 8.949, 5.105], [7.996, 9.527, 15.751], [2.561, 5.415, 12.839], [6.756, 1.67, 10.567], [6.112, 9.938, 11.772], [8.014, 2.541, 6.757], [8.266, 6.064, 8.425], [9.279, 9.547, 10.711], [0.682, 6.831, 7.3], [0.907, 7.991, 6.222], [2.427, 10.015, 12.09], [5.658, 8.6, 12.508], [1.533, 2.036, 8.118], [9.403, 3.396, 12.323], [8.243, 2.182, 8.329], [1.674, 5.247, 10.249], [2.145, 10.183, 7.14], [6.48, 2.259, 6.349], [1.732, 9.543, 10.772], [10.131, 0.107, 7.57], [10.202, 5.732, 6.644], [7.031, 1.401, 13.242], [7.892, 6.78, 5.932], [8.597, 5.654, 6.875], [3.987, 2.076, 7.158], [8.492, 9.428, 5.693], [8.899, 6.651, 11.028], [1.697, 4.55, 11.757], [3.976, 6.344, 9.538], [8.201, 4.014, 13.239], [5.31, 1.259, 6.79], [0.48, 10.253, 5.134], [3.674, 1.938, 9.714], [3.064, 2.584, 8.357], [1.36, 0.13, 9.659], [4.491, 7.661, 11.805], [2.675, 5.5, 8.992], [4.081, 7.782, 10.209], [4.499, 8.177, 15.174], [0.298, 10.654, 15.131], [5.061, 10.831, 18.086], [1.394, 9.876, 21.769], [5.973, 1.782, 15.842], [6.479, 10.559, 16.702], [8.678, 1.978, 15.421], [8.393, 9.876, 21.768], [3.983, 2.582, 15.332], [1.296, 7.546, 19.253], [3.145, 9.55, 23.582], [4.938, 5.643, 18.067], [3.071, 0.615, 19.929], [-0.393, 1.097, 19.758], [1.39, 1.904, 21.568], [-0.337, 4.956, 18.008], [8.405, 6.243, 17.814], [3.139, 5.87, 19.975], [4.894, 4.625, 21.768], [5.206, 3.638, 14.127], [8.394, 4.628, 21.771], [4.938, 7.16, 19.464], [3.308, 8.259, 19.132], [3.143, 1.857, 23.522], [-0.358, 7.109, 23.532], [3.145, 0.489, 22.051], [5.319, 8.742, 16.46], [6.644, 7.108, 23.527], [1.395, 4.628, 21.766], [1.202, 8.71, 17.643], [6.672, 0.75, 20.091], [9.844, 8.615, 19.253], [4.909, 1.631, 19.516], [-0.354, 4.298, 23.581], [6.744, 5.828, 19.953], [4.893, 8.404, 23.158], [-0.357, 0.491, 22.052], [7.159, 3.09, 14.745], [6.642, 4.298, 23.583], [6.308, 2.968, 18.886], [-0.357, 9.552, 23.581], [8.391, 1.904, 21.571], [1.08, 3.729, 18.737], [2.994, 4.714, 18.289], [7.04, 4.526, 16.166], [8.708, 3.672, 18.59], [8.199, 1.869, 19.419], [6.85, 4.713, 18.139], [8.393, 8.404, 23.158], [8.395, 7.156, 21.574], [3.145, 7.108, 23.53], [4.893, 3.153, 23.157], [4.891, 1.903, 21.571], [-0.357, 1.858, 23.524], [1.524, 1.896, 19.394], [6.642, 9.549, 23.582], [6.577, 8.259, 19.108], [4.891, 7.151, 21.574], [9.97, 2.052, 13.054], [8.394, 3.153, 23.157], [1.393, 8.405, 23.162], [0.171, 4.445, 12.306], [3.436, 2.961, 19.075], [-0.356, 5.743, 22.059], [4.895, 9.875, 21.766], [3.144, 5.742, 22.056], [6.644, 1.857, 23.528], [8.324, 7.403, 19.514], [6.644, 5.74, 22.056], [1.392, 7.156, 21.577], [1.394, 3.153, 23.154], [6.645, 0.491, 22.054], [3.143, 4.299, 23.582], [2.3, 10.492, 14.172], [2.908, 8.466, 15.337], [1.367, 1.006, 17.645], [-0.433, 10.155, 17.402], [8.555, 8.644, 9.594], [3.7, 0.617, 15.741], [8.021, 0.638, 17.883], [-0.012, 4.593, 16.094], [0.299, 2.599, 15.157], [8.86, 10.684, 14.032], [3.14, 4.044, 16.385], [3.1, 9.865, 17.497], [1.489, 6.119, 17.811], [4.795, 5.378, 12.838], [2.331, 2.259, 14.31], [6.827, 7.422, 12.658], [-0.316, 6.088, 19.839], [7.499, 6.976, 15.531], [1.717, 6.162, 15.156]]}, "run_times": ["melt and quench of 2 cells with the learned potential PET-MAD, 64 runs (163 atoms): 2,127 to 6,183 s each on 4 vCPUs (AMD EPYC, Intel Xeon).", "r²SCAN relaxation in VASP, 128 runs (163 atoms): 764 to 6,133 s each on 16 vCPUs (AMD EPYC, Intel Xeon).", "HSE06 single point in VASP, 4 runs (163 atoms): 1,410 to 1,821 s each on 16 vCPUs (AMD EPYC, Intel Xeon)."]}